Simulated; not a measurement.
{"formula": "Ba3Sr3Ga4", "space_group": "Amm2", "property": "magnetic ground state among collinear orders", "method": {"name": "r²SCAN", "program": "dft", "known_error": "On metals with no moment on V to Ni or in an f shell in our tests, it told rightly whether a magnet has a net moment or is an antiferromagnet in 4 of 7, gave moments to 7 of 18 that have no magnetic order, and made weak magnets' moments several times too large. Its competing phases and elements may have used any of our builds. Put on one zero, their energies agreed within 0.13 meV per atom in nine of ten, but about one magnetic run in fifty ended in another state."}, "notes": ["The moments are spins alone, and a site's is that within a sphere whose radius is about 0.4 of its atom's shortest bond.", "A label such as Ga1 counts that element's sites, in the structure's order.", "The polarisation is averaged over about 0.1 eV."], "caution": "Some of these results are doubtful; see the notes after them.", "structure": {"cell": {"a": 5.08, "b": 11.961, "c": 12.195}, "sites": [["Ba", "2a", 0, 0, 0], ["Ba", "4e", 0.5, 0.2483, 0.0854], ["Sr", "2a", 0, 0, 0.6602], ["Sr", "4d", 0, 0.1676, 0.3349], ["Ga", "2b", 0.5, 0, 0.2362], ["Ga", "2b", 0.5, 0, 0.4403], ["Ga", "4e", 0.5, 0.1039, 0.8294]], "relaxed_in": "r²SCAN", "starting_structure": "a calculated one from the Alexandria database"}, "values": {"magnetic_order": "ferrimagnetic", "kind_of_order_is_decided_in_this_method": true, "net_moment_μB_per_formula_unit": 0.18, "magnetisation_T": 0.006, "site_moments_μB": {"Ga1": 0.08, "Ga2": -0.08}, "spin_polarisation_at_fermi_level_percent": 14, "list_of_orders": [{"order": "weak moments", "energy_meV_per_magnetic_atom": 0}, {"order": "no moments", "energy_meV_per_magnetic_atom": 11.4}]}, "ground_state": {"method": "r²SCAN", "program": "dft", "energy_above_hull_meV_per_atom": 63}, "notes_on_the_results": {"notes": ["By their coarse meshes of k-points, the list's energies can be several meV off.", "Spins are opposed in all of the Ga1–Ga2 pairs at 2.49 Å. DFT often gives a metal weak moments that the real one lacks, so this one's may not be real.", "This is the lowest state found from seven collinear starts. The list's distances and energies, per magnetic atom, are from rougher runs with fewer k-points, on the structure relaxed from parallel spins. With the two compared states relaxed and with the full k-points, the best other state whose large spins aren't parallel, which has no moments, lies 11.2 meV per magnetic atom higher. The atoms that count as magnetic here are half of the Ga."]}}